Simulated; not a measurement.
{"formula": "SrEuTcH6", "space_group": "F-43m", "property": "orbital make-up of the electronic states", "method": {"name": "r²SCAN, with Löwdin's projections of the states", "program": "our DFT code", "known_error": "In our tests on 61 crystals, our DFT code and VASP agreed within 0.05 eV on a centre and 1 point on a share nine times in ten, but another choice of orbitals often changes a share by 10 to 60% of itself, and typically moves a centre by 0.1 eV, or by 0.3 for an early metal's d and 0.7 for a metal's p."}, "notes": ["Our DFT code projects the states on free atoms' orbitals, made orthogonal by Löwdin's method, and our own script averages over energy, so counts and shares are approximate.", "A shell's centre is the mean energy of the middle 80% of its filled states, over all its element's atoms, and its marks are the means around their 10% and 90% points. Its count includes its share of the bonds, so a formally empty shell has one too.", "Energies are from the valence-band top, and states are counted down to −12 eV, or −17 for Eu 5d. A shell may have gaps between its marks, so its centre is a mean and needn't be a level. Weight in a distant band can pull a mark far out, and the centre too.", "The shares of the highest filled and the lowest empty state are means over any states that are degenerate with them. Those within 0.3 eV can differ, since a flatter band nearby can outweigh that state.", "The rest of the states lies in shells that aren't named, such as most elements' outer s, or in no orbital, as between the atoms. Most metals' empty p shells aren't projected on, so their neighbours' counts and shares take in part of that weight.", "The empty d shell of Sr is projected on for the shares, and not for the counts.", "The d shells of Sr and Eu are wide enough to take in part of the neighbours' states, so their weight in the filled states can be too high.", "These states are calculated without spin–orbit coupling, which would split Eu 4f.", "The remaining notes are on the crystal's structure and ground state.", "r²SCAN can make the volume of a compound of divalent Eu 5% too small.", "r²SCAN puts europium's filled 4f states too high, so the real gap may be much wider than r²SCAN's.", "r²SCAN can choose the wrong magnetic order, or give one to a crystal that really has none."], "caution": "The crystal's structure or ground state is in some doubt; see the notes after the results.", "values": {"filled_shells": {"Eu 5d": {"electrons_per_atom": 1.5, "centre_eV": -3.35, "lower_mark_eV": -5.3, "upper_mark_eV": -0.7}, "Eu 4f": {"electrons_per_atom": 6.7, "centre_eV": -0.26, "lower_mark_eV": -0.6, "upper_mark_eV": -0.1}, "Tc 4d": {"electrons_per_atom": 6.4, "centre_eV": -1.7, "lower_mark_eV": -4.8, "upper_mark_eV": -0.4}, "H 1s": {"electrons_per_atom": 1.2, "centre_eV": -3.85, "lower_mark_eV": -5.6, "upper_mark_eV": -2.6}}, "shares_within_0.3_eV_of_the_valence_band_top_percent": {"Eu 4f": 88, "Tc 4d": 9, "Eu 5d": 1, "Sr 4d": 1, "H 1s": 1, "the rest": 1}, "shares_within_0.3_eV_of_the_conduction_band_bottom_percent": {"Tc 4d": 57, "Eu 4f": 28, "Eu 5d": 6, "Sr 4d": 3, "H 1s": 2, "the rest": 3}, "shares_of_the_highest_filled_state_percent": {"Eu 4f": 75, "Tc 4d": 20, "Sr 4d": 2, "H 1s": 2, "Eu 5d": 2, "the rest": 1}, "shares_of_the_lowest_empty_state_percent": {"Eu 4f": 53, "Tc 4d": 34, "Eu 5d": 5, "Sr 4d": 1, "the rest": 7}, "other_spins_edge_below_the_valence_band_top_eV": 0.61, "other_spins_edge_above_the_conduction_band_bottom_eV": 1.75, "top_and_bottom_have_opposite_spins": false}, "structure": {"cell": {"a": 7.552}, "sites": [["Sr", "4a", 0, 0, 0], ["Eu", "4b", 0.5, 0.5, 0.5], ["Tc", "4c", 0.25, 0.25, 0.25], ["H", "24g", 0.0149, 0.25, 0.25]], "relaxed_in": "r²SCAN", "starting_structure": "a calculated one, made by putting other elements into a structure from the Materials Project or the Crystallography Open Database and relaxing it with the learned potential PET-OMat"}, "ground_state": {"method": "r²SCAN", "program": "our DFT code", "energy_above_hull_meV_per_atom": 0, "magnetic_order": "ferromagnetic", "kind_of_order_is_decided_in_this_method": false}, "notes_on_the_results": {"notes": ["The remaining notes are on the crystal's structure and ground state.", "The magnetic order is undecided, since an order that lay near or below parallel spins in rougher runs has no final run on this structure.", "A distortion to a lower symmetry strains the crystal by up to 0.6% and shifts atoms by up to 0.04 Å, which is averaged out in the structure that is given."]}, "run_times": {"this_property": ["Our DFT code, r²SCAN single point with density of states, 2 runs (18 atoms, 7×7×7 k-mesh, 12×12×12 k-mesh for the density of states, spin-polarised): 69 s to 1.9 min each on 16 vCPUs.", "Of these, the runs added for the analysis of the shells (methods run: r²SCAN) used 30 vCPU-minutes.", "Of these, the runs added for the analysis of the band edges (methods run: r²SCAN) used 18 vCPU-minutes.", "A calculation may also rest on runs that weren't added for it."]}}